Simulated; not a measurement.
{"formula": "ZrCu2Zn20", "space_group": "Fd-3m", "property": "core-level shift in X-ray photoemission", "of": {"line": "Zr 3d", "reference": "zirconium, in space group 194"}, "method": {"name": "r²SCAN without spin–orbit coupling, with a core electron lifted to the Fermi level on one atom in a supercell of 46 atoms, and the valence electrons relaxed (ΔSCF). Our own script subtracts the reference crystal's result", "program": "VASP 6.6.1", "known_error": "In our tests on 43 lines of metals it missed the measured shifts by 0.3 eV on average, and Pd's and Pt's in intermetallics were about 0.6 too high."}, "notes": ["A positive shift is a higher binding energy than the reference's. The initial-state part is from the level's depth in the ground state, and the screening part is positive where the hole is screened less well than in the reference. Satellites, vibrations and surfaces are left out.", "The level's depth is from the crystal's own cell, and the screening part from two runs of the supercell with the same settings, with the hole and without. There the hole's atom is a species of its own, and the others may have softer PAW files.", "The reference was calculated at its measured structure."], "structure": {"origin_choice": 2, "cell": {"a": 13.791}, "sites": [["Zr", "8a", 0.125, 0.125, 0.125], ["Cu", "16d", 0.5, 0.5, 0.5], ["Zn", "16c", 0, 0, 0], ["Zn", "48f", 0.4874, 0.125, 0.125], ["Zn", "96g", 0.0607, 0.0607, 0.3216]], "relaxed_in": "r²SCAN", "starting_structure": "a calculated one from the Materials Project"}, "values": {"binding_energy_from_the_fermi_level_eV": 178.95, "binding_energy_shift_eV": 0.15, "initial_state_part_eV": 0.18, "screening_part_eV": -0.03, "counted_from": "the Fermi level", "reference_counted_from": "the Fermi level"}, "ground_state": {"method": "r²SCAN", "program": "our DFT code", "energy_above_hull_meV_per_atom": 0, "magnetic_order": "none"}, "run_times": {"this_property": ["VASP, r²SCAN ground state with its core levels, 2 runs: 45 s (2 atoms, 5,733 k-points) and 15 min (46 atoms, 5×5×5 k-mesh) on 16 vCPUs (AMD EPYC).", "VASP, r²SCAN ΔSCF core-level binding energy from a ground state and a core-hole run, 2 runs: 9.2 min (36 atoms, 48 k-points) and 11 min (46 atoms, 4×4×4 k-mesh) on 16 vCPUs (AMD EPYC).", "Together these used 9.3 vCPU-hours.", "Its runs, timed or not, include those on its reference."]}}